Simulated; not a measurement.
{"formula": "ReOF4", "space_group": "C2/c", "property": "surface energy and band edges", "of": {"face": "(1 0 0)", "termination": "half a plane of F, with F at 0.60 Å, 2 F at 1.30 Å, Re at 1.81 Å, OF at 2.16 Å, Re at 2.24 Å and OF at 2.89 Å beneath it as cut"}, "method": {"name": "r²SCAN+rVV10 on a slab, with HSE06 for the band edges that are marked so", "program": "dft", "known_error": "Magnets with a gap are untested, and on ten faces of other crystals ionisation energies were on average 0.8 eV too low in r²SCAN and 0.4 eV off in HSE06, and up to 1.7 and 1.1 too low."}, "notes": ["The slab was started in the crystal's magnetic order, and no other was tried at the face.", "Layers, chains or molecules can stay where the learned potential left them, with forces under the limit, so the outer atoms' moves are unsure.", "The moments are sizes, for each element's outermost atoms, however deep those lie. Each is within a sphere whose radius is about 0.4 of its atom's shortest bond, so a change in that bond at the face changes the value by that alone.", "The cut leaves half of one plane on each side, and a face that ends in a whole plane can have very different values.", "The cut breaks no bond between nearest neighbours.", "The slab's atoms weren't shaken in DFT, so any distortion that orders the orbitals at the face may have been missed. In our tests with a U on six faces whose ions have a choice of orbitals, shaking lowered two surface energies, by 12 and 23%.", "The slab is bare and stoichiometric. A learned potential (PET-OMat) chose its cut and starting positions, from which r²SCAN+rVV10 relaxed it, with its middle held. A reconstruction may have been missed.", "The remaining notes are on the crystal's structure and ground state.", "Without a U, the gap in r²SCAN+rVV10 of a compound with moments on an open d shell can be several times too narrow.", "With spin–orbit coupling a gap in r²SCAN+rVV10 is usually too narrow, so it needn't be nearer the real one than the gap without.", "The magnetic orders were compared without spin–orbit coupling, which is strong on Re, and can change which is lowest.", "r²SCAN+rVV10 can choose the wrong magnetic order, or give one to a crystal that really has none."], "caution": "The crystal's structure or ground state is in some doubt; see the notes after the results.", "values": {"surface_energy_J_per_m2": 0.14, "ionisation_energy_eV": 7.43, "electron_affinity_eV": 5.86, "ionisation_energy_hse06_eV": 8.61, "electron_affinity_hse06_eV": 5.54, "gap_at_face_eV": 1.57, "tensile_surface_stress_averaged_over_directions_N_per_m": 0.0, "outer_atoms_move_out_from_slab_middle_A": {"F": -0.03}, "moment_within_spheres_of_topmost_atoms_μB": {"Re": 0.34}, "their_moment_within_spheres_in_the_crystal_μB": {"Re": 0.34}}, "structure": {"cell": {"a": 18.203, "b": 5.491, "c": 14.286, "beta": 113.59}, "sites": [["Re", "8f", 0.1102, 0.0867, 0.181], ["Re", "8f", 0.136, 0.4126, 0.8921], ["O", "8f", 0.1309, 0.1284, 0.6152], ["O", "8f", 0.1772, 0.375, 0.4782], ["F", "8f", 0.0015, 0.1453, 0.1084], ["F", "8f", 0.0373, 0.3544, 0.8973], ["F", "8f", 0.0794, 0.3862, 0.2739], ["F", "8f", 0.0794, 0.1123, 0.7715], ["F", "8f", 0.1306, 0.3662, 0.1231], ["F", "8f", 0.1724, 0.1302, 0.9676], ["F", "8f", 0.2096, 0.3591, 0.834], ["F", "8f", 0.2051, 0.1409, 0.2941]], "relaxed_in": "r²SCAN+rVV10", "starting_structure": "a measured one from the Crystallography Open Database", "slab": {"atoms": 144, "thickness_A": 25.0, "surface_cell": {"a": 5.49, "b": 14.29, "gamma": 90.0}}}, "ground_state": {"method": "r²SCAN+rVV10", "program": "dft", "energy_above_hull_meV_per_atom": 0, "magnetic_order": "antiferromagnetic", "kind_of_order_is_decided_in_this_method": false}, "notes_on_the_results": {"notes": ["The values leave out spin–orbit coupling, which takes the crystal's gap from 1.57 to 1.46 eV, and can move both band edges.", "Another cut of this face gives 0.13 J/m².", "The remaining notes are on the crystal's structure and ground state.", "Its volume ends 8% smaller than in the measured structure from which it began. The calculation leaves out thermal and zero-point expansion.", "The magnetic order is undecided, since the lowest states are too close to rank with confidence.", "The ground state's band edges weren't searched for again with spin–orbit coupling, so its gap with that may be too wide."]}, "run_times": {"this_property": ["The learned potential PET-OMat, first guess at the structure, which DFT may not use (48 atoms): 11 s on 4 vCPUs (Intel Xeon).", "The learned potential PET-OMat, screening and relaxations of candidate slabs, 4 runs: from 2.8 min (at most 96 atoms, 1 face) to 12 min (at most 200 atoms, 8 faces) on 16 vCPUs, summing to 26 min.", "r²SCAN+rVV10 relaxation in a fixed cell, 12 runs (spin-polarised, cell with vacuum): from 48 s (48 atoms, 9 k-points, 8 steps) to 10 min (96 atoms, 9 k-points, 21 steps) on 16 vCPUs, summing to 49 min.", "r²SCAN+rVV10 single point, 22 runs (spin-polarised): from 20 s (96 atoms, 3 k-points, cell with vacuum) to 5.7 min (144 atoms, 8 k-points, cell with vacuum) on 16 vCPUs, summing to 41 min.", "r²SCAN+rVV10 single point with band energies, 7 runs (spin-polarised): from 34 s (48 atoms, 16 k-points, bands at 1 k-point) to 15 min (144 atoms, 8 k-points, bands at 18 k-points, cell with vacuum) on 16 vCPUs (Intel Xeon), summing to 57 min.", "HSE06 single point with band energies (48 atoms, 16 k-points, bands at 1 k-point, spin-polarised): 2.3 min on 32 vCPUs (Intel Xeon).", "HSE06 single point, 6 runs (spin-polarised, cell with vacuum): from 2.8 min (48 atoms, 9 k-points) to 7.0 min (96 atoms, 3 k-points) on 16 vCPUs, summing to 27 min.", "Together these used 55 vCPU-hours.", "These runs were for 6 cuts of its faces together."]}}